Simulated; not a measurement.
{"formula": "Li3In3CrCl8", "space_group": "C2/m", "property": "relaxed structure and formation energy", "method": {"name": "r²SCAN+U (U = 1 eV on Cr)", "program": "dft", "known_error": "On oxides and halides with a U in our tests, it missed measured formation enthalpies by 0.03 eV per atom and volumes by 1% on average. Its competing phases and elements may have used any of our builds. Put on one zero, their energies agreed within 0.13 meV per atom in nine of ten, but about one magnetic run in fifty ended in another state."}, "notes": ["A learned potential took the relaxation's first steps, and DFT finished it. No distortion of lower symmetry was looked for, except any that an order of spins or orbitals brings, so the crystal may be unstable against one.", "The hull is built from a list of measured and predicted phases of these elements, in the same method. Most of those were relaxed by a learned potential and then loosely by DFT, which in a few left the potential's cell as it was.", "The energies of the metals with a U, and of O₂, F₂ and Cl₂, each have a shift that is fitted to measured formation enthalpies.", "A label such as Li1 counts that element's sites, in the structure's order.", "The formation energy is relative to bcc Li, tetragonal In, Cr's fitted energy and Cl₂'s fitted energy.", "Our list of phases has no other structure of this formula, so none was compared.", "In our tests on five chlorides and bromides, the gap in r²SCAN with a U was up to 1.5 eV too narrow.", "r²SCAN+U can choose the wrong magnetic order, or give one to a crystal that really has none.", "With a U, an order of the d orbitals can distort a crystal far more than it really does."], "caution": "Some of these results are doubtful; see the notes after them.", "values": {"formation_energy_eV_per_atom": -1.427, "energy_above_hull_meV_per_atom": 54, "band_gap_eV": 0.72, "gap_is_direct": true, "least_direct_gap_eV": 0.72, "density_g_per_cm3": 3.21, "volume_Å3_per_atom": 24.16, "magnetic_order": "ferromagnetic", "kind_of_order_is_decided_in_this_method": false, "net_moment_μB_per_formula_unit": 4.0, "dimensions_of_bonding": 3, "is_polar": false, "nearest_neighbours_Å": {"Cr–Cl": 2.43, "Li–Cl": 2.56, "In–Cl": 3.12}, "neighbours": {"Li1 and Li2": "6 Cl at 2.56 to 2.66 Å [LiCl₆ octahedron, angles 82 to 98°]", "In1": "6 Cl (4 at 3.16 and 2 at 3.20 Å)", "In2": "6 Cl (2 at 3.12, 2 at 3.16 and 2 at 3.18 Å) and 4 In (2 at 3.70 and 2 at 3.79 Å)", "Cr": "6 Cl (4 at 2.43 and 2 at 2.80 Å) [CrCl₆ octahedron, uneven bonds]", "Cl1": "3 Li (2 at 2.56 and 1 at 2.62 Å) and 3 In (2 at 3.16 and 1 at 3.20 Å)", "Cl2": "2 Li at 2.58 Å, 1 Cr at 2.80 Å and 2 In at 3.12 Å", "Cl3": "1 Cr at 2.43 Å, 2 Li at 2.58 and 2.66 Å and 2 In at 3.16 and 3.18 Å"}, "shortest_distances_of_other_pairs_Å": {"Li–Li": 3.7, "Li–Cr": 3.7}, "lowest_mixture_of_other_formulas": [{"formula": "Li2CrCl4", "space_group": "C2/c", "share_of_atoms": 0.467, "formation_energy_eV_per_atom": -1.757, "structure_is_from": "the Materials Project"}, {"formula": "InCl", "space_group": "P2_13", "share_of_atoms": 0.4, "formation_energy_eV_per_atom": -0.968, "structure_is_from": "the Materials Project"}, {"formula": "LiCl", "space_group": "Fm-3m", "share_of_atoms": 0.133, "formation_energy_eV_per_atom": -2.059, "structure_is_from": "the Materials Project"}], "energy_above_that_mixture_meV_per_atom": 54}, "structure": {"cell": {"a": 13.232, "b": 7.399, "c": 8.602, "beta": 120.61}, "sites": [["Li", "2a", 0, 0, 0], ["Li", "4e", 0.25, 0.25, 0], ["In", "2d", 0, 0.5, 0.5], ["In", "4f", 0.25, 0.25, 0.5], ["Cr", "2b", 0, 0.5, 0], ["Cl", "4i", 0.2297, 0, 0.1873], ["Cl", "4i", 0.2542, 0, 0.795], ["Cl", "8j", 0.0168, 0.2638, 0.8179]], "relaxed_in": "r²SCAN+U (U = 1 eV on Cr)", "before_relaxation": {"source": "a calculated one from the Alexandria database", "space_group": "R-3m", "cell": {"a": 7.534, "c": 22.515}, "sites": [["Li", "9d", 0.5, 0, 0.5], ["In", "9e", 0.5, 0, 0], ["Cr", "3b", 0, 0, 0.5], ["Cl", "6c", 0, 0, 0.2281], ["Cl", "18h", 0.1599, 0.8401, 0.5618]]}}, "notes_on_the_results": {"notes": ["The crystal's relaxation began in space group R-3m with 15 atoms in the primitive cell, and didn't keep that symmetry.", "Through its 6 Cl, each Li shares edges with 4 Li, 4 In and 2 Cr, and corners with 6 In. Through its 6 Cl, each In shares edges with 4 Li, 4 In and 2 Cr, and corners with 6 Li. Through its 6 Cl, Cr shares edges with 6 Li and 6 In.", "The magnetic order is undecided, since the lowest states are too close to rank with confidence. The spins lie 7.4 Å or more apart and hardly couple, so they would be paramagnetic at all but the lowest temperatures.", "Occupations of the d shells' natural orbitals, out of 1 for each spin, with U = 1 eV on Cr: Cr, majority 0.99 × 3, 0.98, 0.26 and minority 0.16, 0.09, 0.05, 0.04, 0.03.", "The electrons with a U may settle in several states, and this is the lowest that a search found in this cell. The orbitals with a U have less symmetry than the starting structure, and the atoms were free to follow.", "The band gap is direct, at Γ. Both edges of the gap belong to the majority spin."]}, "run_times": {"relaxation_and_ground_state": ["The learned potential PET-OMat, first guess at the structure, which DFT may not use (15 atoms): 13 s on 4 vCPUs (AMD EPYC).", "r²SCAN+U single point (15 atoms, 25 k-points, spin-polarised): 36 s on 4 vCPUs (Intel Xeon).", "r²SCAN+U search for the lowest filling of the orbitals, 3 runs (15 atoms, 2×2×2 k-mesh, spin-polarised, light settings): 15 s to 2.8 min each on 4 vCPUs (Intel Xeon), summing to 3.7 min.", "r²SCAN+U single point, 12 runs (15 atoms, spin-polarised): from 15 s (3×3×3 k-mesh) to 81 s (25 k-points) on 4 vCPUs (Intel Xeon), summing to 5.4 min.", "r²SCAN+U single point, 5 runs (spin-polarised): from 10 s (15 atoms, 128 k-points) to 16 s (30 atoms, 24 k-points, light settings) on 16 vCPUs, summing to 69 s.", "r²SCAN+U relaxation, 6 runs (spin-polarised): from 12 s (15 atoms, 120 k-points, 2 steps) to 68 s (15 atoms, 60 k-points, 7 steps) on 16 vCPUs, summing to 3.4 min.", "r²SCAN+U single point with band energies, 2 runs (15 atoms, 120 k-points, spin-polarised): 15 s (bands at 5 k-points) and 34 s (bands at 116 k-points) on 16 vCPUs (Intel Xeon).", "Together these used 2.1 vCPU-hours."]}}